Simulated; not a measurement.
{"formula": "CaPdN", "space_group": "P4_2/mmc", "property": "optical response and colour of a metal", "method": {"name": "r²SCAN", "program": "dft", "known_error": "In our tests on 21 metals, its reflectance near 633 nm missed the measured one by 4 percentage points in the median, but by 19 to 28 in copper, TiN and AuAl₂, and in an earlier test by 38 in VN."}, "notes": ["The spectrum is that of independent particles, without local fields or spin–orbit coupling. The free electrons' damping isn't calculated, but taken as 0.1 eV. The transitions between bands are smeared by 0.1 eV, and their lifetimes, which would smooth peaks and dips, are left out.", "A reflectance is a flat surface's at normal incidence, and the colour is that of its mirror reflection in daylight. They and ε are means over polarisations. The film is free-standing and has that mean ε, and the sunlight is AM1.5G. The sphere is far smaller than the wavelength, and a value for a range is a mean over photon energy.", "The lowest plasmon is taken as the first energy at which ε₁ rises through zero with an ε₂ under 2, or under 5 if that zero is sharp. The strongest peak of energy loss can lie far higher. Over 8 eV ε₁ often grazes zero, so the plasmon can be many eV wide, and another zero could have counted. Its energy hasn't been tested against measurement."], "structure": {"cell": {"a": 3.814, "c": 6.862}, "sites": [["Ca", "2e", 0, 0, 0.25], ["Pd", "2b", 0.5, 0.5, 0], ["N", "2c", 0, 0.5, 0]], "relaxed_in": "r²SCAN", "starting_structure": "a calculated one from the Alexandria database"}, "values": {"unscreened_plasma_energy_of_free_electrons_eV": 4.42, "least_unscreened_plasma_energy_over_polarisations_eV": 1.23, "polarisation_of_plasmon_and_onset": "across c", "lowest_plasmon_eV": 10.66, "interband_onset_eV": null, "reflectance_percent": {"450 nm": 29, "550 nm": 30, "633 nm": 39, "650 nm": 40}, "permittivity_at_633_nm": {"ε1": 0.98, "ε2": 4.7}, "interband_ε2": {"0.5 eV": 21, "0.75 eV": 10, "1 eV": 5.0, "1.25 eV": 3.9, "1.5 eV": 3.7, "2 eV": 4.4, "3 eV": 5.1, "5 eV": 4.6}, "colour_CIELAB": {"L*": 64, "a*": 7, "b*": 5, "C*": 9}, "sunlight_absorbed_by_an_opaque_piece_percent": 52, "daylight_through_a_10_nm_film_percent": 62, "width_of_hyperbolic_range_eV": 0.77, "absorption_of_a_small_sphere_in_water_um2_per_um3": {"400 to 700 nm": 27, "700 to 1350 nm": 9.8}, "mean_interband_ε2_from_800_to_2500_nm": 7.0}, "ground_state": {"method": "r²SCAN", "program": "dft", "energy_above_hull_meV_per_atom": 54, "magnetic_order": "none"}, "notes_on_the_results": {"notes": ["The free electrons' plasma energy is 4.42 eV (5.3 across c and 1.2 along c). The plasmon is given for light polarised across c, where the crystal conducts best. That polarisation's ε₁ first rises through zero at 2.31 eV, but with an ε₂ of 4.6 that is too damped to count as a plasmon. With such a loss a zero counts only if its width is under a fifth of its energy, and this one's width is 1.35 eV. The lowest zero that is sharp, or has little loss, is the plasmon at 10.66 eV.", "Up to 8 eV, the mean ε₂ of the transitions between bands has a local peak of 6.6 at 4.1 eV. For light polarised across c, the ε₂ of the transitions between bands is already over 1 at 0.3 eV, the lowest energy that is looked at, so no onset is given. A clear window, in which it stays under 1 just above the plasmon, is looked for only where the plasmon lies under 5 eV.", "At 633 nm, by axis, ε is −2.7 + 5.3i across c and 8.3 + 3.6i along c. Depending on the polarisation, it reflects 46% across c and 26% along c, a contrast of 20 points.", "Between 0.5 and 5 eV, a small sphere of it in water absorbs with its most prominent peak at 2.10 eV, where its cross-section for each volume is 30 μm² per μm³ and ε is −1.8 + 4.7i for the polarisation that absorbs most. By 5 eV that cross-section has risen further, to 62. The sphere's plasmon needs ε₁ near −3.5 and a small ε₂.", "From 0.92 eV to 1.69 eV the crystal is hyperbolic: ε₁ is negative for one polarisation and positive for another, and in both larger in size than ε₂. The loss matters least at 1.21 eV, where ε is −17 + 6.5i across c and 6.1 + 2.4i along c. Its lower end is set by the positive ε₁, and just beyond it ε is 3.8 + 3.9i along c. Its upper end is set by the negative ε₁, and just beyond it ε is −4.9 + 4.9i across c."]}, "run_times": {"this_property": ["r²SCAN single point with independent-particle optics (6 atoms, 576 k-points, 85 bands, k·p interpolation between the k-points): 39 s on 4 vCPUs (AMD EPYC)."]}}